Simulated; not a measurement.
{"formula": "KScSe2", "space_group": "R-3m", "property": "orbital make-up of the electronic states", "method": {"name": "r²SCAN+rVV10, with Löwdin's projections of the states", "program": "our DFT code", "known_error": "In our tests on 61 crystals, our DFT code and VASP agreed within 0.05 eV on a centre and 1 point on a share nine times in ten, but another choice of orbitals often changes a share by 10 to 60% of itself, and typically moves a centre by 0.1 eV, or by 0.3 for an early metal's d and 0.7 for a metal's p."}, "notes": ["Our DFT code projects the states on free atoms' orbitals, made orthogonal by Löwdin's method, and our own script averages over energy, so counts and shares are approximate.", "A shell's centre is the mean energy of the middle 80% of its filled states, over all its element's atoms, and its marks are the means around their 10% and 90% points. Its count includes its share of the bonds, so a formally empty shell has one too.", "Energies are from the valence-band top, and states are counted down to −17 eV. A shell may have gaps between its marks, so its centre is a mean and needn't be a level. Weight in a distant band can pull a mark far out, and the centre too.", "The shares of the highest filled and the lowest empty state are means over any states that are degenerate with them. Those within 0.3 eV can differ, since a flatter band nearby can outweigh that state.", "The rest of the states lies in shells that aren't named, such as most elements' outer s, or in no orbital, as between the atoms. Most metals' empty p shells aren't projected on, so their neighbours' counts and shares take in part of that weight.", "The d shell of Sc is wide enough to take in part of the neighbours' states, so its weight in the filled states can be too high.", "These states are calculated without spin–orbit coupling, which would split Se 4p.", "The remaining notes are on the crystal's structure and ground state.", "The gap in r²SCAN+rVV10 is typically 20 to 30% too narrow, by our tests."], "values": {"filled_shells": {"K 3p": {"electrons_per_atom": 6.0, "centre_eV": -13.58, "lower_mark_eV": -13.8, "upper_mark_eV": -13.2}, "Sc 3d": {"electrons_per_atom": 1.6, "centre_eV": null, "lower_mark_eV": null, "upper_mark_eV": -1.3}, "Se 4p": {"electrons_per_atom": 5.0, "centre_eV": -1.98, "lower_mark_eV": -3.3, "upper_mark_eV": -0.8}}, "shares_within_0.3_eV_of_the_valence_band_top_percent": {"Se 4p": 95, "Sc 3d": 3, "the rest": 2}, "shares_within_0.3_eV_of_the_conduction_band_bottom_percent": {"Sc 3d": 82, "Se 4p": 6, "the rest": 12}, "shares_of_the_highest_filled_state_percent": {"Se 4p": 99, "the rest": 1}, "shares_of_the_lowest_empty_state_percent": {"Sc 3d": 81, "Se 4p": 5, "the rest": 14}}, "structure": {"cell": {"a": 3.975, "c": 22.521}, "sites": [["K", "3a", 0, 0, 0], ["Sc", "3b", 0, 0, 0.5], ["Se", "6c", 0, 0, 0.2325]], "relaxed_in": "r²SCAN+rVV10", "starting_structure": "a calculated one, made by putting other elements into a structure from the Materials Project or the Crystallography Open Database and relaxing it with the learned potential PET-OMat"}, "ground_state": {"method": "r²SCAN+rVV10", "program": "our DFT code", "energy_above_hull_meV_per_atom": 0, "magnetic_order": "none"}, "notes_on_the_results": {"notes": ["Part of Sc 3d lies far down, among the s bands, which pull its lower mark down to −7.9 eV, and can pull its centre too, which comes out at −2.22 eV, so neither is given as a value.", "The highest energy at which K 3p holds most of the states is −13.43 eV, and the next band begins 0.55 eV above that."]}, "run_times": {"this_property": ["Our DFT code, r²SCAN+rVV10 single point with density of states (4 atoms, 8×8×8 k-mesh, 16×16×16 k-mesh for the density of states): 14 s on 16 vCPUs (Intel Xeon)."]}}